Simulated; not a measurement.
{"formula": "ZrCu2Zn9", "space_group": "I4_1/amd", "property": "orbital make-up of the electronic states", "method": {"name": "r²SCAN, with Löwdin's projections of the states", "program": "our DFT code", "known_error": "In our tests on 61 crystals, our DFT code and VASP agreed within 0.05 eV on a centre and 1 point on a share nine times in ten, but another choice of orbitals often changes a share by 10 to 60% of itself, and typically moves a centre by 0.1 eV, or by 0.3 for an early metal's d and 0.7 for a metal's p."}, "notes": ["Our DFT code projects the states on free atoms' orbitals, made orthogonal by Löwdin's method, and our own script averages over energy, so counts and shares are approximate.", "A shell's centre is the mean energy of the middle 80% of its filled states, over all its element's atoms, and its marks are the means around their 10% and 90% points. Its count includes its share of the bonds, so a formally empty shell has one too.", "In our tests against measurement (in arXiv:1505.05245 and arXiv:2007.11150), r²SCAN put the d states of Zn and Cd 1.6 to 3.2 eV too high.", "Energies are from the Fermi level, and states are counted down to −12 eV, or −17 for Zr 4d and Zn 3d. A shell may have gaps between its marks, so its centre is a mean and needn't be a level. Weight in a distant band can pull a mark far out, and the centre too.", "Densities of states are of both spins, and are converged to about 5%, except beside narrow peaks and in dips. Those at the Fermi level are averaged over about 0.1 eV, so beside a steep edge they take in its tail."], "caution": "Some of these results are doubtful; see the notes after them.", "values": {"filled_shells": {"Zr 4d": {"electrons_per_atom": 3.7, "centre_eV": -1.8, "lower_mark_eV": -5.7, "upper_mark_eV": -0.4}, "Cu 3d": {"electrons_per_atom": 9.8, "centre_eV": -3.55, "lower_mark_eV": -4.7, "upper_mark_eV": -2.7}, "Zn 3d": {"electrons_per_atom": 10.0, "centre_eV": -7.81, "lower_mark_eV": -8.5, "upper_mark_eV": -7.2}}, "states_at_the_fermi_level_per_eV_per_atom": 0.17, "mean_states_per_eV_per_atom_in_ranges_from_the_fermi_level": {"−1.5 to 0 eV": 0.36, "−0.3 to 0 eV": 0.17, "0 to 0.3 eV": 0.2, "0 to 1.5 eV": 0.26}, "shares_at_the_fermi_level_percent": {"Zr 4d": 45, "Cu 3d": 4, "Zn 3d": 2, "the rest": 49}, "states_at_the_fermi_level_per_eV_per_atom_of_its_element": {"Zr 4d": 0.9, "Cu 3d": 0.039, "Zn 3d": 0.005}}, "structure": {"origin_choice": 2, "cell": {"a": 10.204, "c": 6.521}, "sites": [["Zr", "4a", 0, 0.75, 0.125], ["Cu", "8d", 0, 0, 0.5], ["Zn", "4b", 0, 0.25, 0.375], ["Zn", "32i", 0.1205, 0.0478, 0.1771]], "relaxed_in": "r²SCAN", "starting_structure": "a calculated one from the Alexandria database"}, "ground_state": {"method": "r²SCAN", "program": "our DFT code", "energy_above_hull_meV_per_atom": 12, "magnetic_order": "none"}, "notes_on_the_results": {"notes": ["Within 1.5 eV of the Fermi level the density of states, per eV and atom and averaged over about 0.1 eV, is highest (0.57) at −1.10 eV. It stays above half of that from −2.08 to −0.53 eV, which reaches beyond those 1.5 eV. Within 1.5 eV of the Fermi level it is lowest (0.16) at −0.10 eV.", "The rest of the states lies in shells that aren't named, such as most elements' outer s, or in no orbital, as between the atoms. At the Fermi level it is so large that the named shells are a poor description. Most metals' empty p shells aren't projected on, so their neighbours' counts and shares take in part of that weight."]}, "run_times": {"this_property": ["Our DFT code, r²SCAN single point with density of states (24 atoms, 7×7×7 k-mesh, 12×12×12 k-mesh for the density of states): 3.7 min on 16 vCPUs (Intel Xeon)."]}}